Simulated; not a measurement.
{"formula": "Nd2Fe17N3", "space_group": "R-3m", "property": "Bader charges", "method": {"name": "r²SCAN, with Bader's analysis of the density", "program": "our DFT code", "known_error": "In our tests on ten compounds of lanthanides with 4f in the core, our DFT code's charge on the lanthanide was 0.03 to 0.08 e higher than VASP's, and no other element's differed by more."}, "notes": ["Sites are numbered by element in the order of the structure's list, and are given only where an element's atoms differ by 0.05 e or more.", "A Bader charge is not an oxidation state: in a salt it's usually smaller, and in an alloy it also counts how the atoms share the space.", "Our own script averages the atoms' charges, and gives any maximum of the density on a bond between two like atoms of a non-metal or metalloid to those atoms.", "Electrons between the atoms, as in an electride, count as an atom's unless the density has a maximum there.", "The remaining notes are on the crystal's structure and ground state.", "Nd is calculated as trivalent, with its 4f electrons held in the core, so their moment and levels are left out. Its PAW file is pslibrary's, regenerated with an added f projector that was set by agreement with VASP.", "r²SCAN can give a metal moments that are too large, or that the real one lacks, and can choose the wrong order.", "r²SCAN puts the magnetic metals Cr, Fe and Co too low in energy beside many of their compounds, so this crystal's energy above the hull may be too high."], "structure": {"cell": {"a": 8.801, "c": 12.59}, "sites": [["Nd", "6c", 0, 0, 0.3427], ["Fe", "6c", 0, 0, 0.0948], ["Fe", "9d", 0.5, 0, 0.5], ["Fe", "18f", 0.283, 0, 0], ["Fe", "18h", 0.1611, 0.8389, 0.1797], ["N", "9e", 0.5, 0, 0]], "relaxed_in": "r²SCAN", "starting_structure": "a calculated one from the Materials Project"}, "values": {"mean_charges_e": {"Nd": 1.62, "Fe": 0.08, "N": -1.51}, "charges_of_unlike_sites_e": {"Fe1": 0.08, "Fe2": -0.13, "Fe3": 0.15, "Fe4": 0.1}, "mean_basin_volumes_Å3": {"Nd": 17.8, "Fe": 12.7, "N": 10.1}}, "ground_state": {"method": "r²SCAN", "program": "our DFT code", "energy_above_hull_meV_per_atom": 92, "magnetic_order_without_4f_moments": "ferromagnetic"}, "run_times": {"this_property": ["Our DFT code, r²SCAN single point with Bader charges (22 atoms, 400 k-points, spin-polarised): 84 s on 16 vCPUs (AMD EPYC)."]}}